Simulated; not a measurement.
{"formula": "RhSb2", "space_group": "P2_1/c", "property": "refractive index and optical absorption", "method": {"name": "r²SCAN by independent particles, moved to HSE06's gap, without excitons, local fields, phonons or spin–orbit coupling", "program": "dft", "known_error": "In our tests on 54 crystals with direct gaps over 1.2 eV, it missed the refractive index measured below the gap by 3% on average, while Abbe numbers were about a quarter too high, and absorption near the edge was often only half the measured."}, "notes": ["If p, d or f levels of Sb form a band edge, spin–orbit coupling mixes them, which can brighten a weak or forbidden transition, though not one that parity forbids, and can shrink the spread between polarisations.", "The onsets share the error of HSE06's gap. In our tests on 13 compounds of Ru, Rh or Os without moments, to which it gave under 2.3 eV, HSE06's gap was always wider than the measured one, by 0.35 eV on average.", "Coordinates of k are in the reciprocal axes of the conventional cell."], "caution": "The crystal's structure or ground state is in some doubt; see the notes after the results.", "values": {"refractive_index_at_long_wavelengths": 5.28, "electronic_permittivity": 27.9, "refractive_index_at_589_nm": 5.12, "refractive_index_at_589_nm_by_polarisation": {"at 47° from a": 4.72, "along b": 5.26, "at 21° from c": 5.4}, "birefringence_at_long_wavelengths": 0.24, "birefringence_at_589_nm": 0.684, "abbe_number": null, "onset_of_direct_absorption_at_1_per_μm_eV": 0.64, "onset_above_band_gap_eV": 0.53, "onset_of_direct_absorption_at_10_per_μm_eV": 0.95, "direct_absorption_at_589_nm_per_μm": 43, "efficiency_of_an_ideal_solar_cell_0.5_μm_thick_by_direct_absorption_percent": 0.2}, "structure": {"cell": {"a": 6.661, "b": 6.606, "c": 6.738, "beta": 116.21}, "sites": [["Rh", "4e", 0.2288, -0.0001, 0.2133], ["Sb", "4e", 0.1552, 0.1378, 0.8252], ["Sb", "4e", 0.349, 0.6357, 0.1274]], "relaxed_in": "r²SCAN", "starting_structure": "a measured one from the Crystallography Open Database"}, "ground_state": {"method": "r²SCAN", "program": "dft", "energy_above_hull_meV_per_atom": 0, "magnetic_order": "none"}, "notes_on_the_results": {"notes": ["Every transition is moved up by 0.09 eV, which makes the least direct gap 0.27 eV, as in HSE06. The band gap in HSE06 is 0.12 eV, and without phonons nothing is absorbed between the two.", "The transition across r²SCAN's least direct gap, at the zone-boundary point k = (0.5, 0, 0), is forbidden or nearly so: its Kane energy 2|p|²/m is under 0.01 eV. The first transition at that point whose mean Kane energy is 1 eV or more lies 1.20 eV higher.", "Direct absorption that is under 1 per μm, but can still matter in a thick piece, begins at the least direct gap of 0.27 eV.", "Some polarisation reaches 1 per μm at 0.59 eV, and at 0.74 eV all of them do, a spread of 0.14 eV. The first polarisation lies along b and the last at 37° from c, 90° apart.", "Up to 7 eV, the mean ε₂, smoothed, has peaks of 22 at 1.3 eV and 29 at 2.6 eV.", "Light of 589 nm lies above the direct gap, so the index there is the real part of a complex one, which we haven't tested and which can change fast with the wavelength. The mean index doesn't rise from 656 nm to 486, where it is 5.02 and 4.96, so it has no Abbe number.", "Sunlight (AM1.5G) offers 69.0 mA/cm² above the band gap of 0.12 eV, of which a film 500 nm thick on a mirror, with no reflection at its front, absorbs 62.0 by direct transitions. With only the radiative loss of a perfect absorber with that gap, a film's efficiency would be 0.2%.", "The remaining notes are on the crystal's structure and ground state.", "In r²SCAN, a gap as narrow as this crystal's is often half the real one, or less."]}, "run_times": {"this_property": ["HSE06 single point with band energies, 3 runs (12 atoms, 64 k-points): from 39 s (bands at 5 k-points) to 50 s (bands at 7 k-points) on 16 vCPUs (AMD EPYC), summing to 2.2 min.", "r²SCAN single point with independent-particle optics, 2 runs (12 atoms, 120 k-points): 33 s (1 k-point for the optics, 36 empty bands) and 24 min (71 empty bands) on 4 vCPUs (AMD EPYC).", "Together these used 2.2 vCPU-hours."]}}